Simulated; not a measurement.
{"material": "Pm-3m MgAu(110) on P6₃/mmc Ho(10-11)", "family": "joints between two conductors", "design": {"substrate": "Ho", "film": "MgAu", "fit": 1}, "method": "One abrupt interface between two stoichiometric slabs in vacuum, at 0 K, with the film strained to the substrate. Indices are on the axes of each space group's standard setting. Each crystal was relaxed beforehand in r²SCAN+rVV10 in VASP. The learned potential PET-MAD ranked its faces and endings, and with D3 chose the arrangement, and but for magnetic metals and some other magnets set the film's thinning and inner displacements and each slab's far face, which DFT holds as they are. r²SCAN+rVV10 in our DFT code (PAW, 480 eV, dipole correction) relaxed up to 6 Å on each side of the interface, and the same atoms of each slab alone, for up to three pairs of endings. The values are those of the pair with the highest work of separation less the cost of its two cuts, which is the potential's less what the bare slabs gain in DFT.", "check_against_measurements": {"summary": "The works were compared with published values for 30 pairs. The 6 pairs of solid elements, whose values rest on estimated surface energies, were 0.27 J/m² off (root mean square), but the 24 of a metal on a carbide, nitride or boride, mostly measured as liquid drops and then raised by 28% (the median by which the solid metals' calculated surface energies exceed their liquids' measured surface tensions), were 1.3 J/m² too high on average, and their differences hardly beat predicting none (1.15 against 1.26 J/m²). The work functions of 41 faces, nearly all of elements, were 0.31 eV off, and 0.11 eV too low on average. Works between other compounds, and the distance, are unchecked. About a fifth of the library was added after this comparison: most of its magnets, ordered alloys and semimetals, every crystal of over 24 atoms, and those with Pr, Nd or a noble gas.", "properties": {"work of separation": {"bar": "missed, with an error in a change of 1.18 J/m², against a bar of 0.45 and 1.44 for predicting no change", "least_change_taken_as_resolved": "1.45 J/m²"}, "contact potential": {"bar": "missed, with an error in a change of 0.41 eV, against a bar of 0.30 and 0.82 for predicting no change", "least_change_taken_as_resolved": "0.45 eV"}}}, "known_limit": "Where our DFT code holds a lanthanide's 4f shell in the core, it uses pslibrary's PAW files with an added f projector. That projector was set by agreement with VASP, so a repeat in VASP isn't wholly independent.", "warnings": ["The 4f electrons of Ho are held in the core, as for a trivalent atom, by pslibrary's PAW files with an added f projector that was set by agreement with VASP.", "Nothing tests how far the two crystals would react in time, or whether this interface could be grown. Other faces, endings or oxygen contents can give very different values."], "caution": "Some of these results are doubtful; see the notes after them.", "substrate": {"formula": "Ho", "space_group": "P6_3/mmc", "lattice_lengths_A": [3.595, 3.595, 5.544], "face": "(10-11)", "cells_in_the_ending": 1, "outer_planes_before_relaxing": "Ho, Ho at 0.5 Å, Ho at 2.7 Å", "bare_work_function_eV": 3.28}, "film": {"formula": "MgAu", "space_group": "Pm-3m", "lattice_lengths_A": [3.253, 3.253, 3.253], "face": "(110)", "cells_in_the_ending": 1, "outer_planes_before_relaxing": "MgAu, MgAu at 2.3 Å", "on_the_relaxed_bare_face": "each element's outermost atom lies at a depth of 0.0 Å for Mg and 0.2 Å for Au", "note": "The lattice lengths are the unstrained crystal's, and the bare levels the strained film's.", "bare_work_function_eV": 4.17}, "fit": "8 cells of MgAu(110) on 5 of Ho(10-11), with [1-1-1] along [4-51-3], in 114.3 Å² and 130 atoms; the film is strained by −2.3% and −2.3% in the plane and +1.9% along its normal", "values": {"work_of_separation_J_per_m2": 2.4, "shortest_distance_across_A": 2.85, "contact_potential_eV": 0.89}, "standard_errors": {}, "definitions": {"work_of_separation_J_per_m2": "The energy to part the interface into two relaxed slabs, with the film still strained.", "shortest_distance_across_A": "The shortest distance between an atom of the substrate and one of the film.", "contact_potential_eV": "The film's work function less the substrate's, on the bare faces that join."}, "search": ["the learned potential PET-MAD, with D3's dispersion, relaxed 32 placings, and has a work of separation of 2.58 J/m² for this one", "Ho ends, before relaxing and in one cell of its face, in Ho, Ho at 0.5 Å, Ho at 2.7 Å", "MgAu ends, before relaxing and in one cell of its face, in MgAu, MgAu at 2.3 Å", "the potential has no spin, and was given Y in place of Ho"], "other_endings": [], "bonding": "shortest distance across 2.85 Å (Au–Ho, the film's atom first); contacts within 1.17 times their covalent radii and 0.7 Å of both atoms' shortest: Au–Ho 20.1 per nm² at 2.85–3.50 Å, Mg–Ho 8.8 per nm² at 3.02–3.49 Å", "structure": {"cell_A": [[-8.987, -6.358, 0.0], [8.987, -6.358, 0.0], [0.0, 0.0, 38.4]], "symbols": "Ho Ho Ho Ho Ho Ho Ho Ho Ho Ho Ho Ho Ho Ho Ho Ho Ho Ho Ho Ho Ho Ho Ho Ho Ho Ho Ho Ho Ho Ho Ho Ho Ho Ho Ho Ho Ho Ho Ho Ho Ho Ho Ho Ho Ho Ho Ho Ho Ho Ho Mg Au Mg Au Mg Au Mg Au Mg Au Mg Au Mg Au Mg Au Mg Au Mg Au Mg Au Mg Au Mg Au Mg Au Mg Au Mg Au Mg Au Mg Au Mg Au Mg Au Mg Au Mg Au Mg Au Mg Au Mg Au Mg Au Mg Au Mg Au Mg Au Mg Au Mg Au Mg Au Mg Au Mg Au Mg Au Mg Au Mg Au Mg Au Mg Au Mg Au", "substrate_atoms": 50, "positions_from_the_learned_potential_A": [[-5.39, -5.35, 7.4], [3.59, -8.29, 7.85], [-3.59, -3.86, 10.04], [5.39, -6.8, 10.51], [3.59, -8.71, 12.87], [-3.59, -5.27, 13.32], [5.39, -7.17, 15.67], [3.56, -10.14, 16.11], [-3.67, -5.7, 18.47], [5.38, -8.62, 18.74], [-1.79, -5.35, 7.4], [-1.8, -1.93, 7.85], [0.0, -3.86, 10.04], [-0.0, -0.45, 10.51], [-1.8, -2.35, 12.87], [-0.0, -5.27, 13.32], [0.01, -0.82, 15.69], [-1.82, -3.79, 16.07], [-0.06, -5.68, 18.59], [-0.04, -2.37, 18.81], [1.8, -5.35, 7.4], [1.8, -1.93, 7.85], [3.59, -3.86, 10.04], [-5.39, -6.8, 10.51], [1.8, -2.35, 12.87], [3.59, -5.27, 13.32], [-5.41, -7.18, 15.69], [1.8, -3.79, 16.1], [3.65, -5.68, 18.59], [-5.34, -8.74, 18.82], [0.0, -11.7, 7.4], [-0.0, -8.29, 7.85], [1.8, -10.22, 10.04], [1.8, -6.8, 10.51], [0.0, -8.71, 12.87], [-7.19, -5.27, 13.32], [1.79, -7.17, 15.75], [0.04, -10.14, 16.1], [-7.18, -5.75, 18.61], [1.8, -8.65, 18.91], [5.4, -5.35, 7.4], [-3.6, -8.29, 7.85], [-1.8, -10.22, 10.04], [-1.8, -6.8, 10.51], [-3.59, -8.71, 12.87], [7.19, -5.27, 13.32], [-1.79, -7.17, 15.67], [-3.58, -10.15, 16.06], [7.27, -5.7, 18.45], [-1.77, -8.63, 18.73], [1.75, -8.83, 31.0], [-0.5, -7.24, 30.78], [-0.49, -8.83, 28.55], [1.76, -7.24, 28.56], [1.76, -8.83, 26.22], [-0.49, -7.24, 26.22], [-0.52, -8.84, 23.83], [1.75, -7.2, 23.95], [1.75, -8.91, 21.89], [-0.45, -7.41, 21.07], [6.24, -5.65, 31.0], [4.0, -4.07, 30.78], [4.0, -5.65, 28.55], [-2.74, -10.42, 28.56], [6.25, -5.65, 26.22], [4.01, -4.06, 26.22], [3.98, -5.67, 23.78], [-2.77, -10.44, 23.91], [6.16, -5.65, 21.55], [3.95, -4.1, 21.21], [1.75, -5.65, 31.0], [-0.5, -4.07, 30.78], [-0.49, -5.65, 28.55], [1.76, -4.06, 28.56], [1.76, -5.65, 26.22], [-0.49, -4.06, 26.22], [-0.47, -5.66, 23.78], [1.76, -4.06, 23.89], [1.75, -5.72, 21.51], [-0.44, -4.06, 21.19], [-2.74, -5.65, 31.0], [-4.99, -4.07, 30.78], [-4.98, -5.65, 28.55], [-2.74, -4.06, 28.56], [-2.73, -5.65, 26.22], [-4.98, -4.06, 26.22], [-4.96, -5.64, 23.78], [-2.7, -4.08, 23.93], [-2.64, -5.63, 21.58], [-5.12, -4.02, 20.58], [-2.74, -8.83, 31.0], [-4.99, -7.24, 30.78], [-4.98, -8.83, 28.55], [-2.74, -7.24, 28.56], [-2.73, -8.83, 26.22], [-4.98, -7.24, 26.22], [-5.0, -8.82, 23.82], [-2.73, -7.22, 23.92], [-2.85, -8.83, 21.68], [-4.96, -6.95, 21.01], [1.75, -2.47, 31.0], [-0.5, -0.89, 30.78], [-0.49, -2.48, 28.55], [-7.23, -7.24, 28.56], [1.76, -2.48, 26.22], [-0.49, -0.89, 26.22], [-0.47, -2.45, 23.8], [-7.23, -7.25, 23.95], [1.78, -2.37, 21.6], [-0.52, -0.65, 21.04], [-2.74, -2.47, 31.0], [4.0, -7.24, 30.78], [4.0, -8.83, 28.55], [6.25, -7.24, 28.56], [-2.73, -2.48, 26.22], [4.01, -7.24, 26.22], [4.02, -8.85, 23.83], [6.24, -7.22, 23.92], [-2.66, -2.48, 21.71], [3.94, -7.41, 21.07], [-7.24, -5.65, 31.0], [-0.5, -10.42, 30.78], [-0.49, -12.01, 28.55], [1.76, -10.42, 28.56], [-7.23, -5.65, 26.22], [-0.49, -10.42, 26.22], [-0.52, -12.0, 23.77], [1.74, -10.46, 24.03], [-7.23, -5.59, 21.76], [-0.3, -10.41, 20.57]], "relaxed_positions_A": [[-5.39, -5.35, 7.4], [3.59, -8.29, 7.85], [-3.59, -3.86, 10.04], [5.39, -6.8, 10.51], [3.59, -8.71, 12.87], [-3.59, -5.27, 13.32], [5.37, -7.15, 15.62], [3.57, -10.14, 16.04], [-3.68, -5.68, 18.38], [5.37, -8.57, 18.61], [-1.79, -5.35, 7.4], [-1.8, -1.93, 7.85], [0.0, -3.86, 10.04], [-0.0, -0.45, 10.51], [-1.8, -2.35, 12.87], [0.0, -5.27, 13.32], [-0.0, -0.8, 15.65], [-1.81, -3.79, 16.0], [-0.09, -5.61, 18.52], [-0.05, -2.33, 18.7], [1.8, -5.35, 7.4], [1.8, -1.93, 7.85], [3.59, -3.86, 10.04], [-5.39, -6.8, 10.51], [1.8, -2.35, 12.87], [3.59, -5.27, 13.32], [-5.4, -7.16, 15.65], [1.79, -3.81, 16.03], [3.66, -5.61, 18.51], [-5.35, -8.7, 18.71], [0.0, -11.7, 7.4], [-0.0, -8.29, 7.85], [1.8, -10.22, 10.04], [1.8, -6.8, 10.51], [0.0, -8.71, 12.87], [-7.19, -5.27, 13.32], [1.79, -7.17, 15.69], [0.02, -10.15, 16.04], [-7.19, -5.7, 18.5], [1.79, -8.57, 18.79], [5.4, -5.35, 7.4], [-3.6, -8.29, 7.85], [-1.8, -10.22, 10.04], [-1.8, -6.8, 10.51], [-3.59, -8.71, 12.87], [7.19, -5.27, 13.32], [-1.78, -7.15, 15.62], [-3.59, -10.15, 16.0], [7.26, -5.69, 18.37], [-1.79, -8.57, 18.61], [1.75, -8.82, 30.89], [-0.5, -7.24, 30.68], [-0.49, -8.82, 28.44], [1.76, -7.23, 28.46], [1.76, -8.82, 26.12], [-0.49, -7.24, 26.12], [-0.51, -8.82, 23.74], [1.76, -7.19, 23.85], [1.77, -8.9, 21.78], [-0.43, -7.4, 20.95], [6.24, -5.64, 30.89], [4.0, -4.06, 30.68], [4.0, -5.65, 28.44], [-2.74, -10.41, 28.46], [6.25, -5.65, 26.12], [4.01, -4.06, 26.12], [3.99, -5.65, 23.67], [-2.75, -10.43, 23.81], [6.17, -5.63, 21.48], [3.98, -4.07, 21.06], [1.75, -5.64, 30.89], [-0.5, -4.06, 30.68], [-0.49, -5.65, 28.44], [1.76, -4.06, 28.46], [1.76, -5.65, 26.12], [-0.49, -4.06, 26.12], [-0.47, -5.65, 23.68], [1.76, -4.06, 23.81], [1.76, -5.68, 21.44], [-0.45, -4.03, 21.05], [-2.74, -5.64, 30.89], [-4.99, -4.06, 30.68], [-4.98, -5.65, 28.44], [-2.74, -4.06, 28.46], [-2.73, -5.65, 26.12], [-4.98, -4.06, 26.12], [-4.95, -5.65, 23.69], [-2.71, -4.07, 23.82], [-2.63, -5.63, 21.49], [-5.25, -3.99, 20.26], [-2.74, -8.82, 30.89], [-4.99, -7.24, 30.68], [-4.98, -8.82, 28.44], [-2.74, -7.23, 28.46], [-2.73, -8.82, 26.12], [-4.98, -7.24, 26.12], [-4.99, -8.81, 23.72], [-2.73, -7.21, 23.83], [-2.83, -8.79, 21.58], [-4.94, -6.92, 20.9], [1.75, -2.47, 30.89], [-0.5, -0.88, 30.68], [-0.49, -2.47, 28.44], [-7.23, -7.23, 28.46], [1.76, -2.47, 26.12], [-0.49, -0.88, 26.12], [-0.47, -2.45, 23.7], [-7.23, -7.24, 23.85], [1.78, -2.38, 21.51], [-0.53, -0.6, 20.92], [-2.74, -2.47, 30.89], [4.0, -7.24, 30.68], [4.0, -8.82, 28.44], [6.25, -7.23, 28.46], [-2.73, -2.47, 26.12], [4.01, -7.24, 26.12], [4.03, -8.82, 23.75], [6.25, -7.21, 23.83], [-2.66, -2.45, 21.59], [3.96, -7.39, 20.95], [-7.24, -5.64, 30.89], [-0.5, -10.42, 30.68], [-0.49, -12.0, 28.44], [1.76, -10.41, 28.46], [-7.23, -5.65, 26.12], [-0.49, -10.41, 26.12], [-0.51, -12.0, 23.7], [1.76, -10.45, 23.93], [-7.23, -5.59, 21.66], [-0.14, -10.38, 20.22]], "largest_force_eV_per_A": 0.052}, "notes_on_the_results": {"warnings": ["The joined cell has rearranged, moving an atom of Au in MgAu by 1.3 Å, and another search could end elsewhere."]}, "run_times": ["structure search with the learned potential PET-MAD and D3 (130 atoms): 152 s on 16 vCPUs (AMD EPYC).", "r²SCAN+rVV10 relaxation of a slab in our DFT code, 3 runs (50 to 130 atoms): 79 to 406 s each on 16 vCPUs (AMD EPYC, Intel Xeon).", "r²SCAN+rVV10 single point of a slab in our DFT code, 3 runs (50 to 130 atoms): 113 to 632 s each on 16 vCPUs (AMD EPYC, Intel Xeon)."]}